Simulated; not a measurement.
{"formula": "UAsS", "space_group": "P4/nmm", "property": "plasma frequency and Fermi velocity", "method": {"name": "r²SCAN", "program": "The DFT code and BoltzTraP2 26.3.1", "known_error": "In our tests on 28 metals, its plasma frequencies missed the measured ones by 13% in the median and were mostly too high, most of all in the magnets Fe and FeSn, at 1.7 and 2.6 times the measured."}, "notes": ["BoltzTraP2 interpolated the bands from 2448 irreducible k-points. The sums over the Fermi surface are at 300 K, without spin–orbit coupling. The plasma frequency is Drude's, unscreened. All electrons are taken to have one mean free path λ, which isn't calculated. Correlations that make electrons heavier are left out.", "In reality an actinide's 5f bands are much changed by spin–orbit coupling and by correlation, which are left out, so these figures are only a rough guide wherever those bands reach the Fermi level.", "These are the figures of the magnetic order that is given, and can change much with that order.", "The remaining notes are on the crystal's structure and ground state.", "A partly filled 5f shell has several states in r²SCAN, and a calculation can end in one that is up to 0.1 eV per atom above the lowest, with another gap and another ranking of the magnetic orders. In our tests, r²SCAN's volumes for metals with moments on uranium ran from 4% too small to 7% too large.", "DFT can miss strong correlation in the 5f bands of uranium, so the real states at the Fermi level may be quite different.", "r²SCAN can give a metal moments that are too large, or that the real one lacks, and can choose the wrong order."], "caution": "The crystal's structure or ground state is in some doubt; see the notes after the results.", "structure": {"origin_choice": 2, "cell": {"a": 3.907, "c": 8.424}, "sites": [["U", "2c", 0.25, 0.25, 0.2828], ["As", "2a", 0.75, 0.25, 0], ["S", "2c", 0.25, 0.25, 0.6292]], "relaxed_in": "r²SCAN", "starting_structure": "a measured one from the Crystallography Open Database"}, "values": {"plasma_frequency_eV": 4.12, "rms_fermi_velocity_1e5_m_per_s": 5.0, "resistivity_times_mean_free_path_1e-16_ohm_m2": 25.7, "lowest_plasma_frequency_eV": 0.76, "highest_plasma_frequency_eV": 5.02, "resistivity_times_mean_free_path_along_best_axis_1e-16_ohm_m2": 17.8, "resistivity_times_mean_free_path_along_worst_axis_1e-16_ohm_m2": 229, "spin_polarisation_of_current_percent": -82}, "ground_state": {"method": "r²SCAN", "program": "dft", "energy_above_hull_meV_per_atom": 0, "magnetic_order": "ferromagnetic", "kind_of_order_is_decided_in_this_method": false}, "notes_on_the_results": {"notes": ["The plasma frequency is 5.02 eV in the ab plane and 0.76 along c, with a root mean square of 4.12.", "The resistivity times λ is 17.8 × 10⁻¹⁶ Ω m² in the ab plane and 229 along c, with a harmonic mean of 25.7.", "The mean plasma frequency is 1.22 eV for the majority spin and 3.93 eV for the minority spin, which add in squares. In these sums the two spins have 0.48 and 0.08 states per eV and atom, with root-mean-square velocities of 1.60 and 12.9 × 10⁵ m/s. With one relaxation time, the current's spin polarisation is 82%, in favour of the minority spin.", "The remaining notes are on the crystal's structure and ground state.", "Its volume ends 5% larger than in the measured structure from which it began, which is beyond the usual error.", "The ground state's moments on uranium are the spins alone, without the orbital moments that spin–orbit coupling brings. The real moments on uranium, and their order, may be quite different, and in many such metals they vanish.", "The magnetic order is undecided, since the lowest states are too close to rank with confidence."]}, "run_times": {"this_property": ["r²SCAN single point with band energies (6 atoms, 648 k-points, bands at 72 k-points, spin-polarised): 55 s on 4 vCPUs (AMD EPYC).", "r²SCAN single point with band energies, 10 runs (6 atoms, 648 k-points, spin-polarised): from 20 s (bands at 164 k-points) to 53 s (bands at 816 k-points) on 16 vCPUs, summing to 5.2 min.", "BoltzTraP2, band interpolation and Boltzmann transport, 5 runs (6 atoms, 10 bands): from 22 s (72 irreducible k-points) to 54 s (2,448 irreducible k-points) on 4 vCPUs (Intel Xeon), summing to 2.5 min.", "Together these used 97 vCPU-minutes."]}}